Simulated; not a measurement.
{"formula": "AgRhTeO6", "space_group": "P-31c", "property": "orbital make-up of the electronic states", "method": {"name": "r²SCAN, with Löwdin's projections of the states", "program": "our DFT code", "known_error": "In our tests on 61 crystals, our DFT code and VASP agreed within 0.05 eV on a centre and 1 point on a share nine times in ten, but another choice of orbitals often changes a share by 10 to 60% of itself, and typically moves a centre by 0.1 eV, or by 0.3 for an early metal's d and 0.7 for a metal's p."}, "notes": ["Our DFT code projects the states on free atoms' orbitals, made orthogonal by Löwdin's method, and our own script averages over energy, so counts and shares are approximate.", "A shell's centre is the mean energy of the middle 80% of its filled states, over all its element's atoms, and its marks are the means around their 10% and 90% points. Its count includes its share of the bonds, so a formally empty shell has one too.", "What a shell has below the lowest energy that is counted, as in the 2s bands of N, O and F, is left out, so its count can be short.", "Energies are from the Fermi level, and states are counted down to −12 eV, or −17 for Te 5s. A shell may have gaps between its marks, so its centre is a mean and needn't be a level. Weight in a distant band can pull a mark far out, and the centre too.", "Densities of states are of both spins, and are converged to about 5%, except beside narrow peaks and in dips. Those at the Fermi level are averaged over about 0.1 eV, so beside a steep edge they take in its tail.", "The rest of the states lies in shells that aren't named, such as most elements' outer s, or in no orbital, as between the atoms. Most metals' empty p shells aren't projected on, so their neighbours' counts and shares take in part of that weight.", "These states are calculated without spin–orbit coupling, which would split Te 5p.", "The remaining notes are on the crystal's structure and ground state.", "Without a U, r²SCAN can turn an insulating oxide or halide with moments into a metal.", "The magnetic orders were compared without spin–orbit coupling, which is strong on Rh, and can change which is lowest.", "r²SCAN can give a metal moments that are too large, or that the real one lacks, and can choose the wrong order."], "caution": "The crystal's structure or ground state is in some doubt; see the notes after the results.", "structure": {"cell": {"a": 5.178, "c": 9.551}, "sites": [["Ag", "2b", 0, 0, 0], ["Rh", "2c", "1/3", "2/3", 0.25], ["Te", "2d", "2/3", "1/3", 0.25], ["O", "12i", 0.0029, 0.372, 0.6371]], "relaxed_in": "r²SCAN", "starting_structure": "a calculated one from the Alexandria database"}, "values": {"filled_shells": {"Ag 4d": {"electrons_per_atom": 9.5, "centre_eV": -2.36, "lower_mark_eV": -4.4, "upper_mark_eV": -0.7}, "Rh 4d": {"electrons_per_atom": 6.9, "centre_eV": -3.48, "lower_mark_eV": -6.8, "upper_mark_eV": -0.4}, "Te 5s": {"electrons_per_atom": 0.8, "centre_eV": -10.13, "lower_mark_eV": -10.6, "upper_mark_eV": -4.8}, "Te 5p": {"electrons_per_atom": 1.2, "centre_eV": -6.3, "lower_mark_eV": -7.2, "upper_mark_eV": -2.9}, "O 2p": {"electrons_per_atom": 4.9, "centre_eV": -3.72, "lower_mark_eV": -6.7, "upper_mark_eV": -1.1}}, "states_at_the_fermi_level_per_eV_per_atom": 0.48, "mean_states_per_eV_per_atom_in_ranges_from_the_fermi_level": {"−1.5 to 0 eV": 0.64, "−0.3 to 0 eV": 0.65, "0 to 0.3 eV": 0.36, "0 to 1.5 eV": 0.15}, "shares_at_the_fermi_level_percent": {"O 2p": 45, "Rh 4d": 31, "Ag 4d": 20, "Te 5p": 1, "the rest": 3}, "states_at_the_fermi_level_per_eV_per_atom_of_its_element": {"Ag 4d": 0.86, "Rh 4d": 1.32, "Te 5s": 0.013, "Te 5p": 0.04, "O 2p": 0.32}}, "ground_state": {"method": "r²SCAN", "program": "our DFT code", "energy_above_hull_meV_per_atom": 40, "magnetic_order": "antiferromagnetic"}, "notes_on_the_results": {"notes": ["Within 1.5 eV of the Fermi level the density of states, per eV and atom and averaged over about 0.1 eV, is highest (0.77) at −0.35 eV. It stays above half of that from −1.38 to +0.18 eV. Within 1.5 eV of the Fermi level it is lowest (0.000) at the upper end of that range.", "The remaining notes are on the crystal's structure and ground state.", "A distortion to a lower symmetry strains the crystal by up to 2.1% and shifts atoms by up to 0.05 Å, which is averaged out in the structure that is given."]}, "run_times": {"this_property": ["Our DFT code, r²SCAN single point with density of states (18 atoms, 256 k-points, 1,575-point k-mesh for the density of states, spin-polarised): 3.7 min on 16 vCPUs (AMD EPYC)."]}}